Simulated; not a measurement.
{"formula": "Na3Sc2(BO3)3", "space_group": "R-3c", "property": "infrared spectrum", "method": {"name": "r²SCAN, from the harmonic vibrations at Γ and the Born charges", "program": "dft", "known_error": "In our tests of r²SCAN on 200 measured infrared and Raman lines of 41 crystals, half of the frequencies were within 1.6% and nine in ten within 7%, soft ones worst, but no intensity was compared with a measurement."}, "notes": ["By symmetry, the optical modes are 7A1g + 17Eg, seen in Raman spectra alone; 9A2u + 16Eu, seen in infrared spectra alone; and 7A1u + 10A2g, seen in neither.", "Only a few kinds of bond are examined in naming a mode's motion, so it may also stretch others.", "The lines are at their harmonic, transverse frequencies, and a negative one is imaginary. Stability away from Γ wasn't calculated. Intensities are areas, averaged over directions and for a mole of the formula as it's written. A relative one has the largest as 100, and is null where symmetry forbids the line. Brackets give the direction of the field that is absorbed. Only the main shares of the kinetic energy are given.", "The remaining notes are on the crystal's structure and ground state.", "The gap in r²SCAN is typically 20 to 30% too narrow, by our tests."], "caution": "Some of these results are doubtful; see the notes after them.", "values": {"infrared_active_lines": 25, "strongest_line_cm-1": null, "as_calculated_for_the_unstable_structure": {"strongest_line_cm-1": 1256, "its_intensity_km_per_mol": 6532, "total_intensity_km_per_mol": 17294, "highest_polar_longitudinal_frequency_cm-1": 1422, "lines": [{"frequency_cm-1": -45, "symmetry": "A2g", "relative_intensity": null, "raman_active": false, "kinetic_energy": "O 62%, Na 37%", "motion": "turns BO₃ groups"}, {"frequency_cm-1": -26, "symmetry": "Eg", "relative_intensity": null, "raman_active": true, "kinetic_energy": "O 63%, Na 33%", "motion": "turns BO₃ groups"}, {"frequency_cm-1": 38, "symmetry": "Eu (⊥ c)", "relative_intensity": 0, "raman_active": false, "kinetic_energy": "O 49%, Na 48%"}, {"frequency_cm-1": 76, "symmetry": "A2g", "relative_intensity": null, "raman_active": false, "kinetic_energy": "Na 51%, O 36%"}, {"frequency_cm-1": 90, "symmetry": "Eu (⊥ c)", "relative_intensity": 0, "raman_active": false, "kinetic_energy": "O 69%, Na 21%"}, {"frequency_cm-1": 92, "symmetry": "Eg", "relative_intensity": null, "raman_active": true, "kinetic_energy": "Na 71%, O 20%"}, {"frequency_cm-1": 103, "symmetry": "A2u (∥ c)", "relative_intensity": 2, "raman_active": false, "kinetic_energy": "Na 80%"}, {"frequency_cm-1": 107, "symmetry": "A2u (∥ c)", "relative_intensity": 1, "raman_active": false, "kinetic_energy": "Na 66%, O 33%"}, {"frequency_cm-1": 112, "symmetry": "Eg", "relative_intensity": null, "raman_active": true, "kinetic_energy": "O 71%", "motion": "shifts BO₃ groups"}, {"frequency_cm-1": 137, "symmetry": "A2g", "relative_intensity": null, "raman_active": false, "kinetic_energy": "Na 45%, O 31%, Sc 22%"}, {"frequency_cm-1": 147, "symmetry": "Eu (⊥ c)", "relative_intensity": 0, "raman_active": false, "kinetic_energy": "Na 48%, O 41%"}, {"frequency_cm-1": 152, "symmetry": "Eg", "relative_intensity": null, "raman_active": true, "kinetic_energy": "Na 70%, O 24%"}, {"frequency_cm-1": 168, "symmetry": "Eu (⊥ c)", "relative_intensity": 1, "raman_active": false, "kinetic_energy": "Na 72%, O 24%"}, {"frequency_cm-1": 174, "symmetry": "Eg", "relative_intensity": null, "raman_active": true, "kinetic_energy": "O 64%, Sc 18%, Na 17%", "motion": "turns BO₃ groups"}, {"frequency_cm-1": 176, "symmetry": "A1u", "relative_intensity": null, "raman_active": false, "kinetic_energy": "O 82%", "motion": "turns BO₃ groups"}, {"frequency_cm-1": 185, "symmetry": "A1g", "relative_intensity": null, "raman_active": true, "kinetic_energy": "O 66%, Na 30%"}, {"frequency_cm-1": 186, "symmetry": "A2g", "relative_intensity": null, "raman_active": false, "kinetic_energy": "Na 60%, O 40%"}, {"frequency_cm-1": 195, "symmetry": "A2u (∥ c)", "relative_intensity": 0, "raman_active": false, "kinetic_energy": "O 71%, Na 25%", "motion": "turns BO₃ groups"}, {"frequency_cm-1": 211, "symmetry": "Eg", "relative_intensity": null, "raman_active": true, "kinetic_energy": "Na 50%, O 44%"}, {"frequency_cm-1": 220, "symmetry": "A1g", "relative_intensity": null, "raman_active": true, "kinetic_energy": "Na 60%, O 32%"}, {"frequency_cm-1": 227, "symmetry": "A1u", "relative_intensity": null, "raman_active": false, "kinetic_energy": "Na 83%, O 16%"}, {"frequency_cm-1": 233, "symmetry": "A2g", "relative_intensity": null, "raman_active": false, "kinetic_energy": "O 67%, B 20%", "motion": "shifts BO₃ groups"}, {"frequency_cm-1": 233, "symmetry": "Eu (⊥ c)", "relative_intensity": 6, "raman_active": false, "kinetic_energy": "Na 73%"}, {"frequency_cm-1": 236, "symmetry": "Eg", "relative_intensity": null, "raman_active": true, "kinetic_energy": "Sc 42%, O 29%, Na 22%"}, {"frequency_cm-1": 242, "symmetry": "Eu (⊥ c)", "relative_intensity": 0, "raman_active": false, "kinetic_energy": "O 98%", "motion": "turns BO₃ groups"}, {"frequency_cm-1": 243, "symmetry": "A2u (∥ c)", "relative_intensity": 2, "raman_active": false, "kinetic_energy": "O 58%, Sc 25%"}, {"frequency_cm-1": 252, "symmetry": "Eg", "relative_intensity": null, "raman_active": true, "kinetic_energy": "O 69%", "motion": "shifts BO₃ groups"}, {"frequency_cm-1": 262, "symmetry": "A1g", "relative_intensity": null, "raman_active": true, "kinetic_energy": "O 77%", "motion": "shifts BO₃ groups"}, {"frequency_cm-1": 275, "symmetry": "Eu (⊥ c)", "relative_intensity": 0, "raman_active": false, "kinetic_energy": "O 51%, Sc 29%"}, {"frequency_cm-1": 290, "symmetry": "A2u (∥ c)", "relative_intensity": 0, "raman_active": false, "kinetic_energy": "O 94%", "motion": "turns BO₃ groups"}, {"frequency_cm-1": 296, "symmetry": "A1u", "relative_intensity": null, "raman_active": false, "kinetic_energy": "O 80%", "motion": "shifts BO₃ groups"}, {"frequency_cm-1": 307, "symmetry": "A2g", "relative_intensity": null, "raman_active": false, "kinetic_energy": "Sc 54%, O 44%", "motion": "stretches Sc–O"}, {"frequency_cm-1": 309, "symmetry": "Eg", "relative_intensity": null, "raman_active": true, "kinetic_energy": "O 75%, Sc 17%", "motion": "turns BO₃ groups"}, {"frequency_cm-1": 314, "symmetry": "Eu (⊥ c)", "relative_intensity": 7, "raman_active": false, "kinetic_energy": "Sc 48%, O 45%"}, {"frequency_cm-1": 328, "symmetry": "Eu (⊥ c)", "relative_intensity": 7, "raman_active": false, "kinetic_energy": "O 75%, Sc 15%"}, {"frequency_cm-1": 344, "symmetry": "A1g", "relative_intensity": null, "raman_active": true, "kinetic_energy": "Sc 77%, O 17%"}, {"frequency_cm-1": 356, "symmetry": "Eg", "relative_intensity": null, "raman_active": true, "kinetic_energy": "O 58%, Sc 31%"}, {"frequency_cm-1": 368, "symmetry": "A2u (∥ c)", "relative_intensity": 19, "raman_active": false, "kinetic_energy": "O 59%, Sc 37%", "motion": "stretches Sc–O"}, {"frequency_cm-1": 387, "symmetry": "Eu (⊥ c)", "relative_intensity": 31, "raman_active": false, "kinetic_energy": "O 54%, Sc 43%", "motion": "stretches Sc–O"}, {"frequency_cm-1": 389, "symmetry": "A1u", "relative_intensity": null, "raman_active": false, "kinetic_energy": "Sc 89%"}, {"frequency_cm-1": 399, "symmetry": "Eg", "relative_intensity": null, "raman_active": true, "kinetic_energy": "Sc 51%, O 42%"}, {"frequency_cm-1": 435, "symmetry": "A2g", "relative_intensity": null, "raman_active": false, "kinetic_energy": "O 85%", "motion": "shifts BO₃ groups"}, {"frequency_cm-1": 618, "symmetry": "Eu (⊥ c)", "relative_intensity": 0, "raman_active": false, "kinetic_energy": "O 85%", "motion": "bends BO₃ groups"}, {"frequency_cm-1": 624, "symmetry": "Eg", "relative_intensity": null, "raman_active": true, "kinetic_energy": "O 87%", "motion": "bends BO₃ groups"}, {"frequency_cm-1": 625, "symmetry": "Eu (⊥ c)", "relative_intensity": 4, "raman_active": false, "kinetic_energy": "O 81%", "motion": "bends BO₃ groups"}, {"frequency_cm-1": 626, "symmetry": "A2g", "relative_intensity": null, "raman_active": false, "kinetic_energy": "O 81%", "motion": "bends BO₃ groups"}, {"frequency_cm-1": 640, "symmetry": "A2u (∥ c)", "relative_intensity": 0, "raman_active": false, "kinetic_energy": "O 77%, B 22%", "motion": "bends BO₃ groups"}, {"frequency_cm-1": 642, "symmetry": "A1u", "relative_intensity": null, "raman_active": false, "kinetic_energy": "O 80%, B 20%", "motion": "bends BO₃ groups"}, {"frequency_cm-1": 643, "symmetry": "Eg", "relative_intensity": null, "raman_active": true, "kinetic_energy": "O 82%", "motion": "bends BO₃ groups"}, {"frequency_cm-1": 646, "symmetry": "A1g", "relative_intensity": null, "raman_active": true, "kinetic_energy": "O 82%", "motion": "bends BO₃ groups"}, {"frequency_cm-1": 728, "symmetry": "Eg", "relative_intensity": null, "raman_active": true, "kinetic_energy": "B 80%, O 20%", "motion": "bends BO₃ groups"}, {"frequency_cm-1": 728, "symmetry": "A2u (∥ c)", "relative_intensity": 4, "raman_active": false, "kinetic_energy": "B 79%, O 21%", "motion": "bends BO₃ groups"}, {"frequency_cm-1": 736, "symmetry": "Eu (⊥ c)", "relative_intensity": 4, "raman_active": false, "kinetic_energy": "B 78%, O 21%", "motion": "bends BO₃ groups"}, {"frequency_cm-1": 742, "symmetry": "A2g", "relative_intensity": null, "raman_active": false, "kinetic_energy": "B 76%, O 23%", "motion": "bends BO₃ groups"}, {"frequency_cm-1": 1012, "symmetry": "Eg", "relative_intensity": null, "raman_active": true, "kinetic_energy": "O 97%", "motion": "stretches B–O symmetrically"}, {"frequency_cm-1": 1013, "symmetry": "Eu (⊥ c)", "relative_intensity": 0, "raman_active": false, "kinetic_energy": "O 98%", "motion": "stretches B–O symmetrically"}, {"frequency_cm-1": 1019, "symmetry": "A1u", "relative_intensity": null, "raman_active": false, "kinetic_energy": "O 97%", "motion": "stretches B–O symmetrically"}, {"frequency_cm-1": 1037, "symmetry": "A1g", "relative_intensity": null, "raman_active": true, "kinetic_energy": "O 100%", "motion": "stretches B–O symmetrically"}, {"frequency_cm-1": 1231, "symmetry": "Eu (⊥ c)", "relative_intensity": 33, "raman_active": false, "kinetic_energy": "B 74%, O 26%", "motion": "stretches B–O antisymmetrically"}, {"frequency_cm-1": 1232, "symmetry": "Eg", "relative_intensity": null, "raman_active": true, "kinetic_energy": "B 73%, O 27%", "motion": "stretches B–O antisymmetrically"}, {"frequency_cm-1": 1253, "symmetry": "A1g", "relative_intensity": null, "raman_active": true, "kinetic_energy": "B 72%, O 27%", "motion": "stretches B–O antisymmetrically"}, {"frequency_cm-1": 1256, "symmetry": "Eu (⊥ c)", "relative_intensity": 100, "raman_active": false, "kinetic_energy": "B 74%, O 26%", "motion": "stretches B–O antisymmetrically"}, {"frequency_cm-1": 1270, "symmetry": "Eg", "relative_intensity": null, "raman_active": true, "kinetic_energy": "B 74%, O 26%", "motion": "stretches B–O antisymmetrically"}, {"frequency_cm-1": 1330, "symmetry": "A2u (∥ c)", "relative_intensity": 40, "raman_active": false, "kinetic_energy": "B 68%, O 31%", "motion": "stretches B–O antisymmetrically"}, {"frequency_cm-1": 1356, "symmetry": "A2g", "relative_intensity": null, "raman_active": false, "kinetic_energy": "B 69%, O 31%", "motion": "stretches B–O antisymmetrically"}, {"frequency_cm-1": 1396, "symmetry": "A1u", "relative_intensity": null, "raman_active": false, "kinetic_energy": "B 65%, O 34%", "motion": "stretches B–O antisymmetrically"}]}}, "structure": {"cell": {"a": 8.579, "c": 20.017}, "sites": [["Na", "18e", 0.3326, 0, 0.25], ["Sc", "12c", 0, 0, 0.1726], ["B", "18e", 0.6597, 0, 0.25], ["O", "18e", 0.8207, 0, 0.25], ["O", "36f", 0.0303, 0.2204, 0.1251]], "relaxed_in": "r²SCAN", "starting_structure": "a measured one from the Crystallography Open Database"}, "ground_state": {"method": "r²SCAN", "program": "dft", "energy_above_hull_meV_per_atom": 4, "magnetic_order": "none"}, "notes_on_the_results": {"notes": ["No line or strength counts as a value, since the structure is unstable.", "The Born charges, as means over directions and each element's atoms, are 1.05 for Na, 3.85 for Sc, 2.41 for B and −2.01 for O. A line's dipole needn't follow from the mean Born charges, since their principal values run from 0.44 to 3.52 for B and from −3.70 to −0.93 for O.", "An imaginary frequency means that in r²SCAN the crystal would distort along that vibration. Moving the atoms along the vibration at 45i cm⁻¹ would lower the space group to R-3."]}, "run_times": {"this_property": ["r²SCAN DFPT Γ-point phonons, permittivity and Born charges with their ground state (34 atoms, 3×3×3 k-mesh, further k-points of its own for the field's response): 57 s on 16 vCPUs (AMD EPYC)."]}}